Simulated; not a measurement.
{"step": "CH2NC(CH3)NC* + O* → CHNC(CH3)NC* + OH*", "face": "Ni(111)", "about": "Part of a network of reactions for the thermal atomic layer deposition of Ni on itself. The slab was cut from the crystal at rev-vdW-DF2's lattice (a = 3.497 Å), and is 6.1 Å thick, with its lowest 50% of atoms held. It's a magnet in rev-vdW-DF2, with up to 0.7 μB on an atom, and the learned potentials that proposed its structures take no spin. In rev-vdW-DF2's tests of this slab with Cl, CO and an adatom, a finer k-mesh than the energies' moved an energy of adsorption by up to 0.01 eV (0.8%), a wider cell (where the site was the same) by 0.007 eV (0.4%), and more held layers by 0.01 eV (0.6%), where the percentages are of those energies' mean size. r²SCAN+rVV10 makes the clean slab a stronger magnet than rev-vdW-DF2 does (0.81 μB an atom against 0.65), and can stand apart on it: counted from CH₄ and H₂, it puts a C atom 0.48 eV higher, against at most 0.13 on the pure metals without spin.", "method": "Plane-wave PAW DFT in our DFT code. rev-vdW-DF2 made the structures and vibrations, from starts that learned potentials proposed, and r²SCAN+rVV10, optB88-vdW and RPBE are single points on those structures. optB88-vdW is close kin to rev-vdW-DF2, so their agreement shows little, and RPBE has no dispersion, so it binds large fragments too weakly. A star marks what is adsorbed. Each fragment is alone in its cell on a clean face, where a film that grows is crowded and rough. Energies are electronic, with no zero-point energy unless they say so. The slab is Ni64, with its lowest 32 atoms held, in a cell of 0.85 nm² by 25 Å, with a dipole correction. Its k-mesh is 2×2 shifted for structures and 3×3 shifted for energies, which are extrapolated from a Gaussian smearing of 0.2 eV. Each energy had a search for lower electronic states. rev-vdW-DF2's also tested for a magnet, and the other methods have spin only where it found one. Wavenumbers are with the slab held still, so by the reduced mass the stretch of a bond to one of its atoms is too low, by up to about half where that atom is much the lighter. Reactants and products are each at their lowest found, and apart, from runs that aren't among those timed here. Atoms count as bonded within 1.22 times the sum of their covalent radii plus 0.1 Å, and hollows of different stacking aren't told apart.", "search": "The learned potential PET-MAD began 18 scans and 40 guesses with the bonds half made, and refined the lowest, which it also tried at 24 other places. Another learned potential climbed from 32 copies of the lowest tops. DFT tried 3 of the lowest paths, and a lower one may exist. Moves between sites and conformers are taken to be faster than the step. One calculator jumped between all these structures, which is the likely cause of any warning on its trajectory's energy.", "known_errors": ["Against 15 barriers of small molecules on Ru, Rh, Ir and NiAl, derived from measurements (three are those of functionals that match molecular beams, one of them RPBE), the mean absolute error was 0.41 eV (46% of the mean size) in rev-vdW-DF2, 0.50 (55%) in r²SCAN+rVV10, 0.35 (39%) in optB88-vdW and 0.16 (18%) in RPBE. On average rev-vdW-DF2 put the 7 from the gas 0.56 eV (77%) too low, the 5 splittings on the surface 0.29 eV (31%) too low and the 3 recombinations 0.28 eV (22%) too high. In rev-vdW-DF2, 29 differences between them of over 0.2 eV (0.87 on average) were 58% off, and 86% had the right sign. So rev-vdW-DF2 missed our pass mark (0.2 eV and 25%, with differences under 50% off and 85% right in sign). RPBE met it. Trends between faces are barely tested. No measured case had a halogen, a precursor or a large ligand, or was on Mo or a silicide.", "A random 162 steps were searched again on PET-MAD alone, about three times as hard and from another seed. In rev-vdW-DF2 its top was over 0.1 eV lower (about 14% of a typical barrier) in 24, and that much higher in 11. Only 10 of the lower ones were converged saddles that lead to the products, and those were at most 0.5 eV lower.", "As a test of the program alone, VASP made r²SCAN+rVV10 single points on the same structures for 1099 steps of smaller fragments without spin. Its barriers differed from our DFT code's by a mean 0.004 eV (0.6% of their mean size), and by at most 0.03."], "outcome": "The top is a saddle that was converged on DFT's forces, with a negative curvature along its mode. DFT relaxations from its two sides gave the structures before and after it. Those could stop at 0.05 eV/Å, so either may be a shelf and no true minimum.", "top_above_the_reactants_eV": {"rev-vdW-DF2": 1.18, "r²SCAN+rVV10": 1.0, "optB88-vdW": 1.28, "RPBE": 1.31, "range": "0.31 eV, 26% of their mean size (0.28 eV without RPBE)"}, "reaction_energy_eV": {"rev-vdW-DF2": 0.04, "r²SCAN+rVV10": -0.2, "optB88-vdW": 0.12, "RPBE": 0.12, "range": "0.32 eV, 267% of their mean size (0.32 eV without RPBE)", "signs": "differ"}, "rates": {"about": "By transition-state theory, at kT/h over the highest in free energy of the top and the two sides, with no tunnelling, diffusion or count of equivalent paths. Where two fragments meet, a constant is per site, and is to be multiplied by both coverages. The adsorbate's atoms vibrate harmonically on a rigid slab, with imaginary modes and those under 50 cm⁻¹ raised to that, which understates the entropy of what is loosely bound.", "°C": [200, 300, 400], "forward": {"rev-vdW-DF2_zero_point_change_to_the_top_eV": -0.16, "rev-vdW-DF2_prefactor_over_the_top_at_300_°C_per_s": "6.8e+12", "log10_rate_constant_per_s": {"rev-vdW-DF2": [1.9, 3.8, 5.2], "r²SCAN+rVV10": [3.8, 5.4, 6.6], "optB88-vdW": [0.8, 3.0, 4.5], "RPBE": [0.5, 2.7, 4.3], "range": [3.3, 2.7, 2.3], "range_without_RPBE": [3.0, 2.4, 2.1]}}, "backward": {"rev-vdW-DF2_zero_point_change_to_the_top_eV": -0.14, "rev-vdW-DF2_prefactor_over_the_top_at_300_°C_per_s": "5.3e+12", "log10_rate_constant_per_s": {"rev-vdW-DF2": [2.1, 3.9, 5.3], "r²SCAN+rVV10": [1.3, 3.3, 4.8], "optB88-vdW": [1.8, 3.7, 5.1], "RPBE": [1.5, 3.5, 4.9], "range": [0.8, 0.6, 0.5], "range_without_RPBE": [0.8, 0.6, 0.5]}}}, "in_rev-vdW-DF2": {"apart": {"CH2NC(CH3)NC*": "C to 3 Ni; N to 1 Ni; C to 1 Ni", "O*": "O to 3 Ni", "CHNC(CH3)NC*": "C to 3 Ni; N to 1 Ni; C to 2 Ni", "OH*": "O to 3 Ni"}, "along_the_path": {"before": {"eV_against_the_top_on_the_structures_mesh": -0.91, "parting_C9–H11_Å": 1.1, "forming_H11–O12_Å": 2.39, "bonded": "C to 3 Ni; N to 1 Ni; C to 1 Ni; O to 3 Ni"}, "top": {"eV_against_the_top_on_the_structures_mesh": 0.0, "parting_C9–H11_Å": 1.43, "forming_H11–O12_Å": 1.28, "bonded": "C to 3 Ni; N to 1 Ni; C to 2 Ni; H to 1 Ni; O to 3 Ni"}, "after": {"eV_against_the_top_on_the_structures_mesh": -0.75, "parting_C9–H11_Å": 2.67, "forming_H11–O12_Å": 0.98, "bonded": "C to 3 Ni; N to 1 Ni; C to 2 Ni; O to 2 Ni"}}, "at_the_top": {"bonds_to_the_slab_Å": {"C1–Ni(s)": [1.87, 1.9, 1.91], "N8–Ni(s)": [1.9], "C9–Ni(s)": [2.02, 2.08], "H11–Ni(s)": [1.77], "O12–Ni(s)": [1.87, 1.88, 2.15]}, "own_bonds_Å": {"C1–N2": 1.3, "N2–C3": 1.34, "C3–C4": 1.49, "C3–N8": 1.36, "N8–C9": 1.39}, "bader_charge_e": -1.44, "bader_charges_e": {"C1": 0.23, "N2": -1.21, "C3": 1.0, "C4": 0.04, "N8": -1.12, "C9": 0.04, "O12": -0.94}, "work_function_eV": {"clean": 5.33, "with_it": 4.53}, "d_band_centre_of_the_bonded_atoms_when_clean_eV": -1.46, "moment_of_the_cell_μB": {"clean": 41.45, "with_it": 39.74}, "largest_move_of_a_slab_atom_Å": 0.19, "wavenumbers_cm-1": "1582i 77 124 154 159 203 243 254 305 366 380 400 435 448 519 535 598 630 694 826 970 1002 1097 1131 1175 1242 1316 1358 1367 1417 1427 1435 2928 2968 2995 3062", "structure_Å": "C1 0.00 0.00 1.27; N2 -0.28 0.42 2.46; C3 -1.11 1.42 2.75; C4 -1.14 2.00 4.12; H5 -0.68 1.30 4.83; H6 -2.17 2.22 4.44; H7 -0.57 2.94 4.16; N8 -1.87 1.97 1.76; C9 -2.41 3.24 1.73; H10 -2.15 3.94 2.54; H11 -3.83 3.04 1.73; O12 -4.98 2.63 1.35; Ni(s) -1.11 -0.86 0.03; Ni(s) 1.35 -0.80 0.18; Ni(s) 0.19 1.35 -0.06; Ni(s) -2.28 1.29 0.04; Ni(s) -3.52 3.55 0.06; Ni(s) -1.11 3.53 0.14; Ni(s) -4.82 1.27 0.08; Ni(s) -6.08 3.50 0.10"}}, "run_times": ["a search for a fragment's poses with the learned potential PET-MAD (75 atoms): 653 s on 16 vCPUs (AMD EPYC).", "a search for a step's saddles with the learned potential PET-MAD (76 atoms): 1,647 s on 16 vCPUs (AMD EPYC).", "rev-vdW-DF2 search for a saddle and its ends in our DFT code, with the learned potential PET-MAD choosing the steps (76 atoms): 2,420 s on 16 vCPUs (Intel Xeon).", "rev-vdW-DF2 relaxation of a slab in our DFT code (64 atoms): 78 s on 16 vCPUs (AMD EPYC).", "rev-vdW-DF2 single point on a slab in our DFT code, with a search for lower electronic states, 3 runs (64 to 76 atoms): 123 to 237 s each on 16 vCPUs (AMD EPYC).", "r²SCAN+rVV10 single point on a slab in our DFT code, with a search for lower electronic states, 2 runs (64 to 76 atoms): 589 to 859 s each on 16 vCPUs (AMD EPYC, Intel Xeon).", "optB88-vdW single point on a slab in our DFT code, with a search for lower electronic states, 2 runs (64 to 76 atoms): 245 to 463 s each on 16 vCPUs (Intel Xeon).", "RPBE single point on a slab in our DFT code, with a search for lower electronic states, 2 runs (64 to 76 atoms): 187 to 291 s each on 16 vCPUs (Intel Xeon).", "searches for saddles and their ends with a learned potential, and not DFT (76 atoms): 15 s on one shared H100.", "rev-vdW-DF2 force constants of an adsorbate by finite differences in our DFT code, 2 runs (76 atoms): 839 to 1,594 s each on 16 vCPUs (AMD EPYC)."]}